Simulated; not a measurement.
{"formula": "HgTiMoO6", "space_group": "P3", "property": "relaxed structure and formation energy", "method": {"name": "r²SCAN", "program": "dft", "known_error": "On oxides and halides in our tests, it missed measured formation enthalpies by 0.07 eV per atom and volumes by 1% on average. Its competing phases and elements may have used any of our builds. Put on one zero, their energies agreed within 0.13 meV per atom in nine of ten, but about one magnetic run in fifty ended in another state."}, "notes": ["A learned potential took the relaxation's first steps, and DFT finished it. No distortion of lower symmetry was looked for, except any that an order of spins or orbitals brings, so the crystal may be unstable against one.", "The values with spin–orbit coupling rest on a further run, with no atom moved. All the others leave it out.", "The hull is built from a list of measured and predicted phases of these elements, in the same method. Most of those were relaxed by a learned potential and then loosely by DFT, which in a few left the potential's cell as it was.", "In our tests the cohesive energies of 22 transition metals missed by 0.4 eV per atom on average, and a compound carries its elements' errors in proportion.", "A label such as O1 counts that element's sites, in the structure's order.", "Our list of phases has no other structure of this formula, so none was compared.", "The gap in r²SCAN is typically 20 to 30% too narrow, by our tests."], "values": {"formation_energy_eV_per_atom": -2.089, "energy_above_hull_meV_per_atom": 71, "cohesive_energy_eV_per_atom": 5.18, "band_gap_eV": 2.1, "gap_is_direct": false, "least_direct_gap_eV": 2.34, "density_g_per_cm3": 6.52, "volume_Å3_per_atom": 12.47, "magnetic_order": "none", "formation_energy_with_spin_orbit_eV_per_atom": -2.084, "band_gap_with_spin_orbit_eV": 2.03, "least_direct_gap_with_spin_orbit_eV": 2.3, "dimensions_of_bonding": 3, "is_polar": true, "nearest_neighbours_Å": {"Mo–O": 1.82, "Ti–O": 1.85, "Hg–O": 2.31}, "neighbours": {"Hg": "6 O (3 at 2.31 and 3 at 2.42 Å) [HgO₆ octahedron, angles 86 to 93°]", "Ti": "6 O (3 at 1.85 and 3 at 2.11 Å) [TiO₆ octahedron, uneven bonds, angles 78 to 102°]", "Mo": "6 O (3 at 1.82 and 3 at 2.04 Å) [MoO₆ octahedron, uneven bonds, angles 80 to 101°]", "O1": "1 Mo at 1.82 Å, 1 Ti at 2.11 Å (Mo–O–Ti 100°) and 1 Hg at 2.42 Å", "O2": "1 Ti at 1.85 Å, 1 Mo at 2.04 Å (Ti–O–Mo 102°) and 1 Hg at 2.31 Å"}, "shortest_distances_of_other_pairs_Å": {"Ti–Mo": 3.02, "Hg–Ti": 3.62, "Hg–Mo": 3.78}, "lowest_mixture_of_other_formulas": [{"formula": "HgMoO4", "space_group": "C2/c", "share_of_atoms": 0.667, "formation_energy_eV_per_atom": -1.577, "structure_is_from": "the Materials Project"}, {"formula": "TiO2", "space_group": "I4_1/amd", "share_of_atoms": 0.333, "formation_energy_eV_per_atom": -3.326, "structure_is_from": "the Materials Project"}], "energy_above_that_mixture_meV_per_atom": 71}, "structure": {"cell": {"a": 5.155, "c": 4.876}, "sites": [["Hg", "1a", 0, 0, 0], ["Ti", "1b", "1/3", "2/3", 0.4232], ["Mo", "1c", "2/3", "1/3", 0.5235], ["O", "3d", 0.3698, 0.0038, 0.692], ["O", "3d", 0.382, 0.3721, 0.257]], "relaxed_in": "r²SCAN", "before_relaxation": {"source": "a calculated one from the Alexandria database", "space_group": "P3", "cell": {"a": 5.22, "c": 4.983}, "sites": [["Hg", "1a", 0, 0, 0], ["Ti", "1b", "1/3", "2/3", 0.4355], ["Mo", "1c", "2/3", "1/3", 0.5224], ["O", "3d", 0.3707, 0.003, 0.6982], ["O", "3d", 0.3784, 0.3713, 0.2668]]}}, "notes_on_the_results": {"notes": ["Through its 6 O, Hg shares corners with 6 Ti and 6 Mo. Through its 6 O, Ti shares edges with 3 Mo, and corners with 6 Hg. Through its 6 O, Mo shares edges with 3 Ti, and corners with 6 Hg.", "The formation energy is relative to solid Hg, ω-Ti (lower in r²SCAN than its usual form), bcc Mo and O₂ molecules.", "The TiO₂ in the mixture lies 14 meV per atom below its usual form, which is in space group P4_2/mnm (COD 9001681).", "No moments survive from a start with parallel spins.", "The band gap is indirect, from M to a point near k = (0.32, 0.33, 0.22). The least direct gap lies at M. Here k is in the reciprocal axes of the conventional cell."]}, "run_times": {"relaxation_and_ground_state": ["The learned potential PET-MAD, first guess at the structure, which DFT may not use (9 atoms): 9 s on 4 vCPUs (AMD EPYC).", "r²SCAN single point, 3 runs (9 atoms): from 6 s (4×4×4 k-mesh) to 28 s (392 k-points) on 4 vCPUs (Intel Xeon), summing to 54 s.", "r²SCAN relaxation (9 atoms, 96 k-points, 7 steps): 18 s on 4 vCPUs (Intel Xeon).", "r²SCAN single point with band energies, 3 runs (9 atoms, 96 k-points): from 11 s (bands at 21 k-points) to 29 s (bands at 118 k-points) on 4 vCPUs (Intel Xeon), summing to 56 s.", "r²SCAN+SOC single point with band energies (9 atoms, 4×4×4 k-mesh, bands at 10 k-points): 18 s on 4 vCPUs (Intel Xeon).", "Together these used 10 vCPU-minutes."]}}